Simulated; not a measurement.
{"material": "amorphous Al₆₄Zn₃₆ oxide", "family": "silicate glasses and oxynitrides", "design": {"base": "Al", "second": "Zn", "second_percent": 36, "third": null, "third_percent": 0, "fourth": null, "fourth_percent": 0, "nitrogen": 0}, "nominal_atomic_percent": {"Al": 27.59, "O": 56.9, "Zn": 15.52}, "method": "One cell of this glass, which learned potentials quenched from the melt and DFT then relaxed. One cell's values scatter about the glass's. Springs kept the hot anions from pairing. So fast a quench leaves more disorder than a real glass has, and the composition may really crystallise or unmix. VASP then calculated the cells in r²SCAN+rVV10 at one k-point, without spin. A cell counts as relaxed if no force is over 0.15 eV/Å. A learned potential proposes how the ions follow a strain or a field, and directions in which it slides are pinned. That can leave one cell's modulus a fifth too high. The moduli are Voigt's averages, an upper bound. Neighbours are counted within 1.32 times the cation's usual distance to its three nearest anions, and their means are over the cations. The mean bond length averages each kind of bond's median. The formation energy is from the elements' crystals and molecules, whose runs had their own cutoff and k-meshes, with no correction. The electrons' responses are plain r²SCAN's. The spectrum is of independent electrons on a finer mesh, with the empty bands raised by HSE06's shift. Tauc's line is fitted where α is 30,000 to 200,000 per cm, and no gap is given where it ends well below the cells' lowest transitions. The index is at 633 nm, from ε∞ in a finite field, with that spectrum's dispersion.", "check_against_measurements": {"summary": "Against measurements on dense films and bulk glasses of oxides and oxynitrides, this method's mean error, and its root-mean-square error in a change, were: density 1% low and 5% (45 cases); Young's modulus 18% low and 21% (29 cases); index 1% high and 3% (34 cases); dielectric constant κ 3% low and 37% (76 cases); Tauc gap 13% low and 23% (31 cases, and 1 with no value). Over amorphous materials of all sorts, they were 1% high and 2% for 50 bond lengths, and 1% high and 13% for 53 coordination numbers. No formation energy or thermal conductivity was compared.", "properties": {"density": {"bar": "met", "least_change_taken_as_resolved": "12%"}, "Young's modulus": {"bar": "missed, with an error in a change of 21% (23% among films), against a bar of 11% and 64% for predicting no change", "least_change_taken_as_resolved": "26%"}, "refractive index": {"bar": "missed, with an error in a change of 4.1% among films, against a bar of 3.5% and 19% for predicting no change", "least_change_taken_as_resolved": "7%"}, "dielectric constant κ": {"bar": "missed, with an error in a change of 37% (45% among films), against a bar of 15% and 90% for predicting no change", "least_change_taken_as_resolved": "45%"}, "Tauc gap": {"bar": "missed, with an error in a change of 23%, against a bar of 9% and 39% for predicting no change", "least_change_taken_as_resolved": "26%"}, "mean bond length": {"bar": "missed, with an error in a change of 2.7% among films, against a bar of 2% and 22% for predicting no change", "least_change_taken_as_resolved": "4%"}, "mean coordination number": {"bar": "missed, with an error in a change of 13% (15% among films), against a bar of 10% and 69% for predicting no change", "least_change_taken_as_resolved": "17%"}}}, "atoms_in_the_cell": {"Al": 28, "O": 58, "Zn": 16}, "density_g_per_cm3": 3.954, "youngs_modulus_gpa": 117.854, "mean_coordination": 4.341, "mean_bond_length_angstrom": 1.86, "formation_energy_ev_per_atom": -2.678, "static_dielectric_constant": 9.342, "refractive_index": 1.769, "bulk_modulus_gpa": 97.266, "shear_modulus_gpa": 45.397, "electronic_dielectric_constant": 3.064, "hse06_gap_between_levels_at_gamma_ev": 4.192, "failures": [], "structure_from_the_learned_potential": {"cubic_cell_side_angstrom": 10.448, "positions_angstrom": {"Al": [[1.028, 4.695, 9.163], [1.036, 7.202, 4.361], [4.823, 0.854, 5.256], [9.809, 9.261, 9.693], [0.885, 3.261, 3.03], [1.747, 1.841, 5.669], [8.761, 4.611, 7.675], [2.524, 2.279, 8.629], [10.31, 1.76, 8.793], [8.466, 7.228, 5.541], [1.596, 0.46, 0.643], [4.137, 4.845, 9.595], [9.017, 2.23, 1.225], [2.423, 8.79, 2.784], [7.496, 6.666, 2.527], [4.424, 3.626, 6.507], [5.986, 4.107, 3.777], [7.342, 2.521, 5.933], [9.753, 5.267, 1.31], [7.792, 10.15, 4.727], [1.267, 4.519, 5.974], [4.275, 9.73, 0.918], [7.904, 7.133, 9.821], [3.788, 6.15, 4.964], [7.677, 9.638, 1.873], [3.007, 1.075, 2.848], [5.196, 7.734, 9.54], [2.777, 6.991, 7.799]], "O": [[10.304, 2.004, 2.364], [10.189, 3.637, 8.601], [0.95, 3.146, 4.77], [0.84, 9.51, 0.022], [5.153, 2.807, 2.907], [6.654, 0.732, 8.46], [1.559, 10.42, 2.441], [5.969, 10.178, 1.174], [3.588, 5.287, 0.924], [4.79, 4.683, 5.035], [3.948, 9.948, 2.943], [5.541, 2.319, 5.942], [2.431, 2.738, 2.417], [7.937, 5.99, 6.654], [7.809, 1.103, 1.751], [3.225, 1.36, 4.674], [8.621, 3.912, 1.112], [3.921, 7.012, 6.479], [3.36, 8.187, 1.314], [8.168, 1.008, 5.813], [5.378, 3.676, 10.314], [3.347, 0.801, 0.908], [7.762, 8.812, 5.862], [4.435, 9.288, 9.627], [8.303, 9.181, 0.238], [4.387, 7.116, 3.673], [3.831, 6.621, 9.151], [6.839, 8.261, 2.666], [5.005, 4.605, 7.885], [8.591, 6.585, 1.129], [8.376, 6.427, 3.997], [1.176, 7.424, 2.614], [7.922, 5.401, 9.172], [2.008, 5.787, 4.932], [1.319, 1.582, 7.457], [0.709, 0.448, 5.255], [7.613, 3.272, 7.474], [9.456, 7.689, 8.963], [9.089, 1.577, 10.054], [1.816, 8.466, 7.528], [2.613, 3.935, 9.282], [6.134, 0.174, 4.212], [4.163, 1.937, 8.227], [1.445, 5.771, 7.757], [6.343, 5.298, 2.513], [8.775, 9.793, 3.335], [6.634, 7.767, 8.538], [10.232, 7.476, 5.593], [0.648, 5.524, 0.19], [2.149, 8.563, 4.538], [9.975, 4.656, 6.249], [0.008, 4.782, 2.869], [2.667, 3.478, 6.508], [1.323, 1.718, 9.885], [7.503, 3.55, 4.512], [4.579, 10.042, 6.415], [9.736, 10.391, 8.231], [6.094, 6.856, 0.342]], "Zn": [[3.19, 8.899, 6.027], [6.982, 4.654, 0.375], [6.332, 6.029, 7.64], [0.087, 7.263, 7.488], [4.805, 0.091, 8.258], [6.052, 2.706, 8.661], [10.391, 0.343, 3.518], [0.693, 9.988, 6.895], [4.78, 6.56, 1.833], [3.971, 3.484, 1.51], [6.035, 1.274, 2.411], [2.054, 6.59, 1.081], [7.897, 10.141, 7.391], [7.357, 0.507, 10.178], [5.316, 8.793, 3.711], [9.127, 4.658, 4.452]]}}, "structure_relaxed_by_dft": {"cubic_cell_side_angstrom": 10.466, "positions_angstrom": {"Al": [[1.033, 4.705, 9.172], [1.032, 7.21, 4.361], [4.828, 0.86, 5.278], [9.825, 9.277, 9.715], [0.886, 3.274, 3.029], [1.763, 1.855, 5.688], [8.786, 4.608, 7.695], [2.531, 2.266, 8.682], [10.327, 1.768, 8.811], [8.483, 7.242, 5.55], [1.592, 0.462, 0.656], [4.142, 4.849, 9.603], [9.028, 2.237, 1.219], [2.412, 8.814, 2.785], [7.51, 6.679, 2.532], [4.434, 3.663, 6.492], [5.997, 4.116, 3.771], [7.343, 2.526, 5.952], [9.769, 5.276, 1.308], [7.796, 10.169, 4.74], [1.278, 4.522, 5.967], [4.28, 9.744, 0.923], [7.929, 7.147, 9.84], [3.794, 6.172, 4.963], [7.692, 9.655, 1.874], [3.012, 1.08, 2.858], [5.217, 7.736, 9.552], [2.785, 7.006, 7.813]], "O": [[10.319, 2.018, 2.361], [10.21, 3.642, 8.617], [0.961, 3.148, 4.767], [0.836, 9.529, 0.035], [5.164, 2.809, 2.91], [6.667, 0.726, 8.472], [1.557, 10.446, 2.454], [5.976, 10.189, 1.181], [3.585, 5.298, 0.914], [4.801, 4.702, 5.023], [3.948, 9.966, 2.939], [5.539, 2.331, 5.967], [2.436, 2.74, 2.423], [7.975, 6.002, 6.673], [7.819, 1.104, 1.739], [3.231, 1.356, 4.684], [8.638, 3.922, 1.109], [3.919, 7.025, 6.482], [3.353, 8.202, 1.321], [8.169, 1.011, 5.828], [5.381, 3.689, 10.331], [3.344, 0.798, 0.911], [7.783, 8.829, 5.874], [4.45, 9.285, 9.656], [8.319, 9.193, 0.236], [4.406, 7.126, 3.669], [3.853, 6.623, 9.155], [6.86, 8.277, 2.674], [5.016, 4.603, 7.893], [8.605, 6.596, 1.129], [8.384, 6.432, 4.008], [1.167, 7.444, 2.614], [7.943, 5.413, 9.185], [2.014, 5.801, 4.934], [1.331, 1.602, 7.481], [0.717, 0.464, 5.279], [7.623, 3.281, 7.488], [9.482, 7.707, 8.983], [9.101, 1.583, 10.067], [1.827, 8.485, 7.542], [2.617, 3.939, 9.289], [6.134, 0.176, 4.233], [4.166, 1.912, 8.29], [1.45, 5.79, 7.777], [6.362, 5.308, 2.515], [8.781, 9.836, 3.341], [6.658, 7.775, 8.556], [10.25, 7.488, 5.595], [0.645, 5.53, 0.186], [2.157, 8.564, 4.538], [10.004, 4.648, 6.263], [0.009, 4.796, 2.869], [2.683, 3.49, 6.496], [1.317, 1.718, 9.918], [7.502, 3.556, 4.528], [4.582, 10.063, 6.434], [9.764, 10.412, 8.253], [6.105, 6.852, 0.339]], "Zn": [[3.199, 8.92, 6.017], [6.988, 4.671, 0.375], [6.37, 6.016, 7.671], [0.086, 7.275, 7.496], [4.812, 0.077, 8.29], [6.049, 2.703, 8.671], [10.404, 0.362, 3.543], [0.711, 10.014, 6.922], [4.783, 6.562, 1.831], [3.976, 3.487, 1.501], [6.049, 1.271, 2.417], [2.049, 6.605, 1.08], [7.924, 10.161, 7.408], [7.361, 0.517, 10.194], [5.321, 8.811, 3.703], [9.14, 4.66, 4.471]]}}, "run_times": ["melt and quench on the learned potential PET-MAD-S 1.6 (with VASP's single points, to correct its pressure), 4 runs (102 atoms): 1,762 to 5,960 s each on 16 vCPUs (AMD EPYC, Intel Xeon).", "r²SCAN+rVV10 relaxation in VASP, 6 runs (100 to 102 atoms): 433 to 1,512 s each on 16 vCPUs (AMD EPYC, Intel Xeon).", "r²SCAN response to a field in VASP, 4 runs (100 to 102 atoms): 784 to 1,799 s each on 16 vCPUs (AMD EPYC, Intel Xeon).", "r²SCAN+rVV10 force constants in VASP, 4 runs (100 to 102 atoms): 1,095 to 1,668 s each on 16 vCPUs (AMD EPYC, Intel Xeon).", "r²SCAN+rVV10 elastic constants in VASP, 6 runs (100 to 102 atoms): 1,313 to 2,678 s each on 16 vCPUs (AMD EPYC, Intel Xeon).", "HSE06 levels in VASP, 4 runs (100 to 102 atoms): 151 to 302 s each on 16 vCPUs (AMD EPYC, Intel Xeon).", "r²SCAN optical spectrum in VASP, 4 runs (100 to 102 atoms): 692 to 1,859 s each on 16 vCPUs (AMD EPYC, Intel Xeon).", "melt and quench on the learned potential PET-MAD-S 1.6 (with VASP's single points, to correct its pressure), 2 runs (100 atoms): 5,817 to 6,513 s each on 4 vCPUs (AMD EPYC)."]}